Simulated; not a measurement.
{"formula": "InNbO4", "space_group": "P2/c", "property": "point defect", "of": {"defect": "Mg on In's site"}, "method": {"name": "r²SCAN supercell at one k-point, searched from several starting structures in PBEsol, corrected for its size, and set against HSE06's band edges, with the energies of the states that are stable or nearly so from a larger supercell of 240 atoms", "program": "VASP 6.6.1, with our DFT code for the band edges and the permittivity, and pydefect 0.10.1 for the correction", "known_error": "Twenty-four acceptors' levels were 0.26 eV from measured ones on average, and mostly too deep, and localised holes were up to 0.8 eV too deep; formation energies were 0.5 eV off for Schottky and Frenkel pairs, nearly all in halides, and a like calculation of neutral oxygen vacancies was 0.8 eV off; those tests had no larger supercell, with which 21 acceptors' error fell from 0.22 to 0.16 eV."}, "notes": ["Charges from +1 to −1 were calculated, in a supercell of 96 atoms whose images lie 11.3 Å apart. There, at one mean-value k-point, away from Γ, VASP relaxed 20 defect structures with PBEsol, and then, with r²SCAN, the best at each charge that the defect held. A relaxation stops, often at its first step in the second functional, once it is predicted to gain under 4 meV more in the first or 8 meV in the second, and that gain is counted. One that runs out of steps may have up to 50 meV left. The size correction (after Kumagai and Oba) uses a static permittivity of 16 to 26 by axis.", "The remaining notes are on the crystal's structure and ground state.", "In a wide-gap oxide of Ti, V, Nb, Ta, Mo or W, the gap in r²SCAN is typically 0 to 15% below the measured edge of absorption, by our tests."], "caution": "Some of these results are doubtful; see the notes after them.", "values": {"host_band_gap_eV": 4.8, "stable_charges": [1, 0, -1], "transition_levels": [{"charges": "+1/0", "above_valence_band_eV": 0.91, "below_conduction_band_eV": 3.89}, {"charges": "0/-1", "above_valence_band_eV": 0.93, "below_conduction_band_eV": 3.88, "kind": "hole localised at the defect"}], "formation_energy_with_fermi_level_at_valence_band_top_eV": {"+1": 0.81, "0": 1.72, "-1": 2.64}, "formation_energy_with_fermi_level_in_mid_gap_eV": 0.24, "growth_for_these_energies": {"favours_the_defect": "most", "chemical_potentials_from_elements_at_0_K_eV": {"Mg": -4.97, "In": -2.98}, "in_equilibrium_with": ["O₂ gas at 1000 K and 1 bar", "solid In₂O₃ from the Materials Project", "solid MgNb₂O₆ from the Materials Project"]}, "unpaired_electrons": {"+1": 0, "0": 1, "-1": 0}, "capture_of_a_carrier": {"charge_before": 0, "captures": "electron", "zero_phonon_line_eV": 3.88, "relaxation_energy_eV": 1.26, "mean_phonon_energy_meV": 56, "huang_rhys_factor": 22.7, "classical_barrier_to_nonradiative_capture_eV": 1.35, "emission_peak_if_radiative_eV": 2.62, "emission_width_at_300_K_eV": 0.7}}, "structure": {"cell": {"a": 4.858, "b": 5.798, "c": 5.153, "beta": 91.02}, "sites": [["In", "2e", 0, 0.1811, 0.25], ["Nb", "2f", 0.5, 0.6782, 0.25], ["O", "4g", 0.2403, 0.1188, 0.5985], ["O", "4g", 0.2851, 0.3974, 0.0615]], "relaxed_in": "r²SCAN", "starting_structure": "a measured one from the Crystallography Open Database"}, "ground_state": {"method": "r²SCAN", "program": "our DFT code", "energy_above_hull_meV_per_atom": 0, "magnetic_order": "none"}, "notes_on_the_results": {"notes": ["Aligned by the mean electrostatic potential, HSE06's valence-band top lies 0.73 eV below r²SCAN's, and its conduction-band bottom 0.35 eV above r²SCAN's, whose gap is 3.73 eV with the supercell's settings. Unless it is said below, a deep level stays put while those edges move, so its depth changes by that edge's shift.", "With r²SCAN, VASP also relaxed the states that are stable or nearly so in a larger supercell, of 240 atoms whose images lie 15.5 Å apart, and corrected them likewise. That changed their energies by +0.09 eV at +1, −0.01 eV at 0 with the hole trapped and −0.02 eV at −1. The results include those changes, while the structures, the relaxation that follows a capture and any other state's energy are the first cell's. Counting from the valence-band top, the first cell alone gave (+1/−1) at 0.98 eV.", "At the level (0/−1) the hole is localised on a single O (one with 1 Mg and 2 Nb neighbours). Its energy is taken from the orbital that it empties, in the distorted cell with that orbital filled, since r²SCAN would spread it out, and moves with the valence-band top from r²SCAN to HSE06.", "At a charge of −1, it has 6 O at 2.08 to 2.17 Å, where In had 6 O at 2.12 to 2.24 Å. At a charge of +1, it has 6 O at 1.99 to 2.21 Å, where In had 6 O at 2.12 to 2.24 Å, and 2 O atoms have moved 0.7 Å off their sites, and two O have formed a bond of 1.49 Å. At a charge of 0 the defect has the localised hole. 75% of its orbital is on one O. The O's 2 bonds to Nb, of 1.96 to 2.15 Å, lengthen by between 0.14 and 0.23 Å, and its bond to Mg, of 2.08 Å, hardly changes.", "At a charge of 0 the defect can capture an electron from the conduction-band bottom, which frees 3.88 eV. The atoms then move, by 2.7 amu^½ Å in mass-weighted distance, and give 1.26 eV to phonons, so the emission peaks at 2.62 eV. Of that relaxation, 0.29 eV is the correction for the cell's size, mostly for the ions' polarisation beyond it. The motion and its forces are only those within the cell. By the forces that set off that motion, the phonons' mean energy is 56 meV, and so the Huang–Rhys factor is 23. That makes the band 0.62 eV wide at half its height in the cold, and 0.70 eV at 300 K. The two states' parabolas cross 1.4 eV up, which is the classical barrier to capture without light. Any error in HSE06's gap passes into these energies. Stiff modes rule the phonons' mean energy, so the Huang–Rhys factor is a lower bound. The electron is taken from its band's edge, though by this method it first traps itself in this crystal, by 0.21 eV, which would lower the zero-phonon line by as much. In our tests in GaN, this method's emission peaks were 0.15 to 0.9 eV too low.", "By this method a hole also traps itself in the perfect crystal, by 0.57 eV, so no more than the rest of its depth binds it to the defect.", "O₂ is taken as no richer than at 1000 K and 1 bar, and all else is at 0 K. With the Fermi level less than 2.16 eV below the conduction-band bottom its energy is below zero, so it would form until it had pushed the Fermi level back.", "The charge 0 is stable by only 0.01 eV, which is within this method's error, so it may not be stable at all. This Mg has no valence electron left to give once the defect's charge is −1, so at +1 the further holes are on the host's atoms. Only the nearest neighbours are listed, so longer bonds may be left out. In such a compound of Nb, HSE06's gap may be too wide as well as too narrow, and the levels' depths err with it. The edges' error also passes into the formation energies of charged states, and of those with a shallow or localised carrier."]}, "run_times": {"this_property": ["Our DFT code, r²SCAN single point (12 atoms, 72 k-points): 4 s on 4 vCPUs (AMD EPYC 9R45).", "Our DFT code, HSE06 single point with band energies (12 atoms, 36 k-points, bands at 12 k-points): 70 s on 16 vCPUs (AMD EPYC).", "Our DFT code, r²SCAN single point with band energies (12 atoms, 128 k-points, bands at 4 k-points): 10 s on 4 vCPUs (AMD EPYC).", "Our DFT code, r²SCAN DFPT Γ-point phonons, permittivity and Born charges with their ground state (12 atoms, 72 k-points, further k-points of its own for the field's response): 79 s on 4 vCPUs (Intel Xeon Platinum 8375C).", "pydefect, finite-size charge corrections, 29 runs: 2 to 5 s each on 4 vCPUs, summing to 79 s.", "Its runs, timed or not, include those on the perfect crystal, and any on an element, but not those behind its hull of competing phases."]}}